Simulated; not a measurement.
{"formula": "YbTe", "space_group": "Fm-3m", "property": "the optical frequencies, with the atoms that move in each", "method": {"name": "lattice dynamics at Γ, starting from the crystal as relaxed in r²SCAN+rVV10", "program": "our DFT code", "run_in": "r²SCAN+rVV10", "as_run": ["Our DFT code calculated the vibrations at Γ from displacements in r²SCAN+rVV10, for the relaxed crystal."], "in_general": "The harmonic frequencies at the zone centre of the primitive cell are calculated in the ground state's own method and magnetic order, for a metal or an insulator. They leave out the longitudinal shift, anharmonicity and the rest of the zone, so they can't show that a crystal is stable. Against 15 or more crystals' measurements, r²SCAN's and HSE06's highest frequency was typically 2 or 3% off, more if soft. Our DFT code gives the force constants, or VASP the forces on displaced atoms, from which our own scripts take them. The scripts impose the crystal's symmetry and the acoustic sum rule, and find the modes."}, "notes": ["Our DFT code calculated the vibrations at Γ from displacements in r²SCAN+rVV10, for the relaxed crystal."], "values": {"lowest_optical_vibration_at_Γ_in_cm⁻¹": 123, "highest_vibration_at_Γ_without_the_longitudinal_shift_in_cm⁻¹": 123}, "structure": {"cell": {"a": 6.226}, "sites": [["Yb", "4a", 0, 0, 0], ["Te", "4b", 0.5, 0.5, 0.5]], "relaxed_in": "r²SCAN+rVV10", "starting_structure": "a measured one from the Crystallography Open Database"}, "notes_on_the_results": {"notes": ["Optical vibrations at Γ in cm⁻¹: 123 (×3). Its kinetic energy is 58% Te and 42% Yb.", "Each element's frequency in cm⁻¹, if one of its atoms moved in every primitive cell, all in step, with the other atoms held, as a root mean square over sites and directions: Yb 80 and Te 93. The root mean square of all the frequencies at Γ, with the three acoustic ones as zero, is 87 cm⁻¹."]}, "run_times": {"this_calculation": ["Our DFT code, r²SCAN+rVV10 finite-difference Γ-point phonons with their ground state (2 atoms, 15×15×15 k-mesh): 38 s on 16 vCPUs (Intel Xeon)."]}}